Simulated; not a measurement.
{"formula": "EuRuSn3", "space_group": "Pm-3n", "property": "relaxed structure and formation energy", "method": {"name": "r²SCAN", "program": "dft", "known_error": "On alloys and other crystals with few anions or none in our tests, it missed measured formation enthalpies by 0.05 eV per atom and volumes by 1.5% on average. Its competing phases and elements may have used any of our builds. Put on one zero, their energies agreed within 0.13 meV per atom in nine of ten, but about one magnetic run in fifty ended in another state."}, "notes": ["A learned potential took the relaxation's first steps, and DFT finished it. No distortion of lower symmetry was looked for, except any that an order of spins or orbitals brings, so the crystal may be unstable against one.", "The values with spin–orbit coupling rest on a further run, with no atom moved and the spins started along c. All the others leave it out.", "The hull is built from a list of measured and predicted phases of these elements, in the same method. Most of those were relaxed by a learned potential and then loosely by DFT, which in a few left the potential's cell as it was.", "In our tests the cohesive energies of 22 transition metals missed by 0.4 eV per atom on average, and a compound carries its elements' errors in proportion.", "The states at the Fermi level are averaged over about 0.1 eV.", "A label such as Eu1 counts that element's sites, in the structure's order.", "Our list of phases has no other structure of this formula, so none was compared.", "So a metal's formation energy can be about 0.1 eV too high for each Sn atom, as our fit to measured intermetallics also finds, with a wide scatter. That changes its energy above the hull only where elemental Sn is a competing phase.", "r²SCAN can choose the wrong magnetic order in a metal."], "caution": "Some of these results are doubtful; see the notes after them.", "values": {"formation_energy_eV_per_atom": -0.478, "energy_above_hull_meV_per_atom": 0, "cohesive_energy_eV_per_atom": 4.13, "band_gap_eV": 0.0, "states_at_fermi_level_per_eV_per_atom": 0.49, "unenhanced_sommerfeld_coefficient_mJ_per_K2_per_mol_of_atoms": 1.16, "density_g_per_cm3": 8.66, "volume_Å3_per_atom": 23.37, "magnetic_order": "ferromagnetic", "kind_of_order_is_decided_in_this_method": false, "net_moment_μB_per_formula_unit": 6.7, "formation_energy_with_spin_orbit_eV_per_atom": -0.481, "band_gap_with_spin_orbit_eV": 0.0, "states_at_fermi_level_with_spin_orbit_per_eV_per_atom": 0.54, "dimensions_of_bonding": 3, "is_polar": false, "nearest_neighbours_Å": {"Ru–Sn": 2.68, "Eu–Sn": 3.4}, "neighbours": {"Eu1": "12 Sn at 3.45 Å [icosahedron]", "Eu2": "12 Sn (4 at 3.40 and 8 at 3.41 Å) and 4 Ru at 3.46 Å", "Ru": "6 Sn at 2.68 Å and 3 Eu at 3.46 Å", "Sn": "2 Ru at 2.68 Å (131° apart), 3 Sn (1 at 3.10 and 2 at 3.11 Å) and 4 Eu (1 at 3.40, 2 at 3.41 and 1 at 3.45 Å)"}, "lowest_mixture_of_other_formulas": [{"formula": "EuRu4Sn6", "space_group": "I-42m", "share_of_atoms": 0.44, "formation_energy_eV_per_atom": -0.292, "structure_is_by_analogy": true}, {"formula": "Eu3Sn5", "space_group": "Cmcm", "share_of_atoms": 0.427, "formation_energy_eV_per_atom": -0.672, "structure_is_from": "the Materials Project"}, {"formula": "Ru3Sn7", "space_group": "Im-3m", "share_of_atoms": 0.133, "formation_energy_eV_per_atom": -0.166, "structure_is_from": "the Materials Project"}], "energy_above_that_mixture_meV_per_atom": -41}, "structure": {"cell": {"a": 9.777}, "sites": [["Eu", "2a", 0, 0, 0], ["Eu", "6c", 0.25, 0, 0.5], ["Ru", "8e", 0.25, 0.25, 0.25], ["Sn", "24k", 0, 0.1584, 0.3158]], "relaxed_in": "r²SCAN", "before_relaxation": {"source": "a calculated one from the Open Quantum Materials Database", "space_group": "Pm-3n", "cell": {"a": 9.793}, "sites": [["Eu", "2a", 0, 0, 0], ["Eu", "6c", 0.25, 0, 0.5], ["Ru", "8e", 0.25, 0.25, 0.25], ["Sn", "24k", 0, 0.1574, 0.3145]]}}, "notes_on_the_results": {"notes": ["The formation energy is relative to distorted bcc Eu (antiferromagnetic in r²SCAN), hcp Ru and grey Sn.", "The relaxed crystal is itself among the listed phases, one built by analogy with a form of PrRuSn₃.", "The magnetic order is undecided, since the lowest states are too close to rank with confidence."]}, "run_times": {"relaxation_and_ground_state": ["The learned potential PET-OMat, first guess at the structure, which DFT may not use (40 atoms): 9 s on 4 vCPUs (AMD EPYC).", "r²SCAN single point, 20 runs (spin-polarised): from 26 s (40 atoms, 54 k-points, light settings) to 3.4 min (40 atoms, 5×5×5 k-mesh) on 16 vCPUs (Intel Xeon), summing to 33 min.", "r²SCAN relaxation (40 atoms, 54 k-points, spin-polarised, 4 steps): 95 s on 16 vCPUs (Intel Xeon).", "r²SCAN single point with band energies, 2 runs (40 atoms, 5×5×5 k-mesh, bands at 19 k-points, spin-polarised): 98 s to 2.0 min each on 16 vCPUs (Intel Xeon).", "r²SCAN single point with density of states (40 atoms, 3×3×3 k-mesh, 6×6×6 k-mesh for the density of states, spin-polarised): 55 s on 16 vCPUs (Intel Xeon).", "r²SCAN+SOC single point with density of states (40 atoms, 3×3×3 k-mesh, 6×6×6 k-mesh for the density of states): 7.5 min on 16 vCPUs (Intel Xeon).", "Together these used 12 vCPU-hours."]}}